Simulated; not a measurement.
{"formula": "C5H9NO5Rh", "space_group": "P-1", "property": "relaxed structure and formation energy", "method": {"name": "r²SCAN+rVV10", "program": "dft", "known_error": "On molecular and organic crystals with hydrogen in our tests, none with a Hubbard U, it put 14 formation energies 0.1 eV per atom below their measured enthalpies, and made volumes 5% too small, on average. Its competing phases and elements may have used any of our builds. Put on one zero, their energies agreed within 0.13 meV per atom in nine of ten, but about one magnetic run in fifty ended in another state."}, "notes": ["DFT took every step of the relaxation. No distortion of lower symmetry was looked for, except any that an order of spins or orbitals brings, so the crystal may be unstable against one.", "The hull is built from a list of measured and predicted phases of these elements, in the same method. Most of those were relaxed by a learned potential and then loosely by DFT, which in a few left the potential's cell as it was.", "In our tests the cohesive energies of 22 transition metals missed by 0.4 eV per atom on average, and a compound carries its elements' errors in proportion.", "The formation energy leaves out zero-point energy, which matters with so much hydrogen.", "The cohesive energy is relative to free atoms, and not to free molecules.", "An organic compound can lie far above the hull and still keep, since its bonds change only over high barriers.", "The groups are judged by their atoms' distances, and leave out bonds to metals.", "A label such as H1 counts that element's sites, in the structure's order.", "The formation energy is relative to N₂ molecules, H₂ molecules, fcc Rh, graphite and O₂ molecules.", "Our list of phases has no other structure of this formula, so none was compared.", "In a crystal of molecules, the gap in r²SCAN+rVV10 was typically 35 to 45% narrower than by G₀W₀ in our tests."], "caution": "Some of these results are doubtful; see the notes after them.", "structure": {"cell": {"a": 6.418, "b": 7.065, "c": 9.641, "alpha": 97.08, "beta": 97.9, "gamma": 112.32}, "sites": [["N", "2i", 0.1837, 0.2361, 0.4795], ["H", "2i", 0.0689, 0.7576, 0.4073], ["H", "2i", 0.0327, 0.6391, 0.1444], ["H", "2i", 0.1068, 0.1224, 0.2648], ["H", "2i", 0.1943, 0.2639, 0.6978], ["H", "2i", 0.1801, 0.4801, 0.6275], ["H", "2i", 0.2872, 0.414, 0.0636], ["H", "2i", 0.4111, 0.1108, 0.5618], ["H", "2i", 0.4413, 0.1819, 0.3919], ["H", "2i", 0.4586, 0.6236, 0.4503], ["Rh", "2i", 0.3809, 0.9376, 0.883], ["C", "2i", 0.0413, 0.1776, 0.3537], ["C", "2i", 0.1179, 0.3103, 0.6071], ["C", "2i", 0.1718, 0.7478, 0.1026], ["C", "2i", 0.3493, 0.2902, 0.0453], ["C", "2i", 0.4073, 0.225, 0.4961], ["O", "2i", 0.1324, 0.7413, 0.9696], ["O", "2i", 0.1529, 0.8183, 0.6639], ["O", "2i", 0.2678, 0.1682, 0.9256], ["O", "2i", 0.3535, 0.8627, 0.1919], ["O", "2i", 0.4933, 0.286, 0.1469]], "relaxed_in": "r²SCAN+rVV10", "before_relaxation": {"source": "a measured one from the Crystallography Open Database", "space_group": "P-1", "cell": {"a": 6.509, "b": 7.224, "c": 9.741, "alpha": 97.21, "beta": 98.85, "gamma": 112.15}, "sites": [["N", "2i", 0.1817, 0.2388, 0.48], ["H", "2i", 0.049, 0.725, 0.408], ["H", "2i", 0.071, 0.653, 0.138], ["H", "2i", 0.1, 0.14, 0.278], ["H", "2i", 0.17, 0.265, 0.688], ["H", "2i", 0.197, 0.463, 0.631], ["H", "2i", 0.289, 0.38, 0.055], ["H", "2i", 0.403, 0.129, 0.555], ["H", "2i", 0.429, 0.176, 0.406], ["H", "2i", 0.477, 0.644, 0.453], ["Rh", "2i", 0.3797, 0.934, 0.8836], ["C", "2i", 0.0395, 0.1827, 0.355], ["C", "2i", 0.1209, 0.3148, 0.6072], ["C", "2i", 0.1866, 0.7499, 0.1024], ["C", "2i", 0.339, 0.2753, 0.0412], ["C", "2i", 0.4016, 0.2232, 0.4971], ["O", "2i", 0.1418, 0.739, 0.9703], ["O", "2i", 0.1507, 0.8108, 0.6645], ["O", "2i", 0.2587, 0.1535, 0.9227], ["O", "2i", 0.3658, 0.8673, 0.1916], ["O", "2i", 0.4859, 0.2775, 0.1431]]}}, "values": {"formation_energy_eV_per_atom": -0.564, "energy_above_hull_meV_per_atom": 201, "cohesive_energy_eV_per_atom": 4.58, "band_gap_eV": 2.31, "gap_is_direct": true, "least_direct_gap_eV": 2.31, "density_g_per_cm3": 2.25, "volume_Å3_per_atom": 9.36, "magnetic_order": "none", "covalent_groups_of_non_metals_per_formula_unit": {"C3H7NO": 1, "CHO2": 2}, "dimensions_of_bonding": 0, "is_polar": false, "nearest_neighbours_Å": {"H–C": 1.09, "C–O": 1.25, "N–C": 1.33, "Rh–O": 2.03}, "neighbours": {"N": "3 C (1 at 1.33, 1 at 1.45 and 1 at 1.46 Å)", "H1, H2, H3, H4, H5, H6, H7, H8 and H9": "1 C at 1.09 to 1.10 Å", "Rh": "5 O at 2.03 to 2.26 Å and 1 Rh at 2.40 Å", "C1": "1 H at 1.10 Å, 1 O at 1.25 Å and 1 N at 1.33 Å (O–C–N 124°)", "C2 and C5": "3 H at 1.09 Å and 1 N at 1.45 to 1.46 Å", "C3 and C4": "1 H at 1.10 Å and 2 O at 1.26 Å (O–C–O 127 to 128°)", "O1, O2, O3, O4 and O5": "1 C at 1.25 to 1.26 Å and 1 Rh at 2.03 to 2.26 Å (C–O–Rh 118 to 119°)"}, "lowest_mixture_of_other_formulas": [{"formula": "NH4HCO3", "space_group": "Pccn", "share_of_atoms": 0.476, "formation_energy_eV_per_atom": -0.965, "structure_is_from": "the Materials Project"}, {"formula": "H2O", "space_group": "R-3", "share_of_atoms": 0.286, "formation_energy_eV_per_atom": -1.067, "structure_is_from": "the Materials Project"}, {"formula": "C", "share_of_atoms": 0.191}, {"formula": "Rh", "share_of_atoms": 0.048}], "energy_above_that_mixture_meV_per_atom": 201}, "measured": ["Measured at an unlisted temperature: a = 6.509 Å, b = 7.224 Å, c = 9.741 Å, α = 97.21°, β = 98.85° and γ = 112.15° (Pruchnik et al., Inorganica Chimica Acta 350, 609, 2003; COD 1528805). The relaxed volume is 4.3% smaller. In the measured cell, the relaxed fractional coordinates put every atom but H within 0.11 Å of its measured place, and every H within 0.26 Å. A measured place of H is often rough, above all where it was found with X-rays, which hardly see H and put it too near the atom that it is bonded to.", "Measured: volume 9.78 Å³/atom (diffraction)."], "notes_on_the_results": {"notes": ["The strongest bonds, judged by their lengths, form separate Rh₂C₁₀O₁₀N₂H₁₈ groups, and the shortest contact between those is H–H at 2.29 Å. Between atoms other than H it is C–O at 3.00 Å.", "Started from a learned potential's guess instead, DFT ends with 40 of the 42 atoms over 0.15 Å from the places that are given, by up to 0.66 Å for H, in a cell that is strained by up to 10%. That is 21 meV lower for all 42 atoms together, though on another k-mesh.", "The relaxed crystal is itself among the listed phases, one from the Materials Project, and the Materials Project or the COD lists a sample in its space group.", "No moments survive from a start with parallel spins.", "The band gap is direct, at the zone-boundary point k = (0, 0.5, −0.5). The valence bands are as high at the zone-boundary point k = (0.5, 0, 0), to within 0.01 eV. Here k is in the reciprocal axes of the conventional cell."]}, "run_times": {"relaxation_and_ground_state": ["The learned potential PET-MAD, first guess at the structure, which DFT may not use (42 atoms): 20 s on 4 vCPUs (AMD EPYC).", "r²SCAN+rVV10 single point, 2 runs (42 atoms, 24 k-points, spin-polarised): 6 s each on 16 vCPUs (AMD EPYC).", "r²SCAN+rVV10 relaxation, 6 runs (42 atoms): from 5 s (36 k-points, 2 steps) to 31 s (120 k-points, 2 steps) on 16 vCPUs, summing to 88 s.", "r²SCAN+rVV10 single point with band energies, 2 runs (42 atoms, 24 k-points): 28 s (bands at 103 k-points) and 33 s (bands at 74 k-points) on 16 vCPUs (Intel Xeon).", "Together these used 44 vCPU-minutes."]}}